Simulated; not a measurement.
{"material": "amorphous Hf₀.₉Zr₀.₁O₂ on Si", "family": "amorphous insulators on silicon, germanium and other cubic channels", "design": {"channel": "Si", "host": "Hf", "guest": "Zr", "share": 0.1, "nitrogen": 0}, "what": "one periodic stack of amorphous Hf₀.₉Zr₀.₁O₂ and Si(001), with two interfaces", "formula": "Hf33Zr4O90Si88", "method": "A stack is periodic, with two abrupt interfaces on Si(001), and has no native oxide, interlayer, hydrogen or fixed charge. The insulator has just enough extra anions to take the electrons of the faces' cut bonds. The insulator was melted and quenched between the faces by the learned potential PET-MAD, with every mass set to 25 u, under restraints that keep the channel whole, its back bonds free of anions, the anions apart and the film unpolarised. Then r²SCAN relaxed it for up to about eight steps at one k-point, with the channel's inner planes held, and lined up the two sides by the potentials at their atoms. The insulator's edges are medians over 6 cells of the glass alone, which PET-MAD quenched and r²SCAN relaxed. They are from PBE0 with 1/ε∞ of exact exchange, in one snapshot of PET-MAD's zero-point and 300 K vibrations. The channel's edges are HSE06's at r²SCAN's lattice, with the valence edge raised as spin–orbit coupling raises r²SCAN's. The code is our DFT code, but for the channel's lattice and spin–orbit shift and the glass's ε∞, which are VASP's.", "check_against_measurements": {"summary": "This method failed its check, against internal photoemission from one group on 12 channels and photoemission from seven groups on silicon. Between channels, a change in the insulator's conduction edge over the channel's valence edge was 0.68 eV off (root mean square), where 0.5 was allowed and predicting no change gives 0.70. A change of insulator was 0.69 eV off for electrons, against 0.64, and 0.87 for holes, against 0.92. Without silica, both were about twice as far off as predicting no change. Against internal photoemission, the conduction edges of insulators other than silica lay 0.5 eV too low on silicon, on average, and 0.5 eV too high on germanium. Barriers for holes were 0.7 eV too high on average, and Al₂O₃'s and HfO₂'s on silicon 0.9 to 2.3 eV too high. Nine of the alloy channels weren't compared, SiGe among them. The channel's gap, which the barrier for electrons subtracts, is unchecked, as are the density, the permittivity and the bonds.", "properties": {}}, "caveats": ["The potential feels no long-range field, and it sets where the ions near the interface end up, and so the interface's dipole. Melting eight pairs again in r²SCAN moved their mean barriers by up to 0.7 eV, and the standard errors leave that out.", "A stack has a gap if r²SCAN gives it over 0.3 eV at its one k-point. The others are averaged in, and the mean is unsound if they are the majority.", "By our own rule, a cell is partly crystallised if its cations' strongest Bragg peak is over half a perfect crystal's. Glassy ones have 0.15 to 0.4 of it, and some lie between.", "The hybrid's gaps of these glasses can miss those of real films by about 2 eV either way. Silica's is 9.9 eV against a measured 8.9 (Afanas'ev and Stesmans, 2000)."], "against_photoemission": "This very pair wasn't compared. In the check's HfO₂ on Si, the insulator's conduction edge over the channel's valence edge is 0.65 eV below the median of 3 series of measurements (whose values span 0.1 eV), and the barrier for holes is 1.12 eV above the median of 6 series of measurements (whose values span 0.6 eV). In the check's Hf₀.₉Si₀.₁O₂ on Si, the insulator's conduction edge over the channel's valence edge is 0.25 eV below one group's measured value, and the barrier for holes is 0.63 eV above one group's measured value. This design may miss by another amount.", "this_stack": {"electron_barrier_ev": 1.615, "hole_barrier_ev": 3.393, "r2scan_gap_at_one_k_point_ev": 1.234}, "mean_of_all_stacks": {"electron_barrier_ev": 1.395, "hole_barrier_ev": 3.613, "percent_with_a_gap": 100.0}, "partly_crystallised": false, "strongest_bragg_peak_of_the_cations": 0.267, "mean_atom_of_the_channel_faces": {"bonds_to_insulator_anions": 2.062, "bonds_to_insulator_cations": 0.0, "bonds_along_the_face": 0.0, "share_with_under_four_bonds": 0.0}, "largest_force_left_ev_angstrom": 0.132, "quench_ps": 13.8, "structure_from_learned_potential": {"lattice_angstrom": [[10.88, 0.0, 0.0], [0.0, 10.88, 0.0], [0.0, 0.0, 29.717]], "sites_fractional": [["Si", 0.9708, 0.9722, 0.4481], ["Si", 0.261, 0.2411, 0.462], ["Si", 0.9809, 0.4801, 0.4657], ["Si", 0.2253, 0.7753, 0.458], ["Si", 0.4506, 0.9632, 0.462], ["Si", 0.7534, 0.2748, 0.4617], ["Si", 0.5164, 0.5428, 0.4536], ["Si", 0.7561, 0.7415, 0.4611], ["Si", 0.1239, 0.3675, 0.4186], ["Si", 0.374, 0.1184, 0.4124], ["Si", 0.1175, 0.8797, 0.403], ["Si", 0.3559, 0.6353, 0.4139], ["Si", 0.6143, 0.3794, 0.4137], ["Si", 0.8604, 0.1302, 0.4143], ["Si", 0.6165, 0.8684, 0.4189], ["Si", 0.8787, 0.6198, 0.414], ["Si", 0.9973, 0.2493, 0.3688], ["Si", 0.2515, 0.0036, 0.3637], ["Si", 0.9953, 0.7427, 0.3645], ["Si", 0.2444, 0.4956, 0.369], ["Si", 0.4984, 0.2474, 0.3674], ["Si", 0.7398, 0.9968, 0.3693], ["Si", 0.4955, 0.75, 0.368], ["Si", 0.7495, 0.4976, 0.3675], ["Si", 0.125, 0.125, 0.3203], ["Si", 0.375, 0.375, 0.3203], ["Si", 0.125, 0.625, 0.3203], ["Si", 0.375, 0.875, 0.3203], ["Si", 0.625, 0.125, 0.3203], ["Si", 0.875, 0.375, 0.3203], ["Si", 0.625, 0.625, 0.3203], ["Si", 0.875, 0.875, 0.3203], ["Si", 0.0, 0.0, 0.2746], ["Si", 0.25, 0.25, 0.2746], ["Si", 0.0, 0.5, 0.2746], ["Si", 0.25, 0.75, 0.2746], ["Si", 0.5, 0.0, 0.2746], ["Si", 0.75, 0.25, 0.2746], ["Si", 0.5, 0.5, 0.2746], ["Si", 0.75, 0.75, 0.2746], ["Si", 0.125, 0.375, 0.2288], ["Si", 0.375, 0.125, 0.2288], ["Si", 0.125, 0.875, 0.2288], ["Si", 0.375, 0.625, 0.2288], ["Si", 0.625, 0.375, 0.2288], ["Si", 0.875, 0.125, 0.2288], ["Si", 0.625, 0.875, 0.2288], ["Si", 0.875, 0.625, 0.2288], ["Si", 0.0, 0.25, 0.1831], ["Si", 0.25, 0.0, 0.1831], ["Si", 0.0, 0.75, 0.1831], ["Si", 0.25, 0.5, 0.1831], ["Si", 0.5, 0.25, 0.1831], ["Si", 0.75, 0.0, 0.1831], ["Si", 0.5, 0.75, 0.1831], ["Si", 0.75, 0.5, 0.1831], ["Si", 0.125, 0.125, 0.1373], ["Si", 0.375, 0.375, 0.1373], ["Si", 0.125, 0.625, 0.1373], ["Si", 0.375, 0.875, 0.1373], ["Si", 0.625, 0.125, 0.1373], ["Si", 0.875, 0.375, 0.1373], ["Si", 0.625, 0.625, 0.1373], ["Si", 0.875, 0.875, 0.1373], ["Si", 0.0033, 0.0008, 0.0906], ["Si", 0.2464, 0.2518, 0.0916], ["Si", 0.0045, 0.5021, 0.091], ["Si", 0.2489, 0.7485, 0.0908], ["Si", 0.505, 0.0007, 0.0902], ["Si", 0.7498, 0.2462, 0.0897], ["Si", 0.5036, 0.4982, 0.0907], ["Si", 0.7528, 0.7485, 0.0905], ["Si", 0.1298, 0.3807, 0.0439], ["Si", 0.3742, 0.1298, 0.0473], ["Si", 0.1308, 0.8794, 0.0437], ["Si", 0.3775, 0.6243, 0.046], ["Si", 0.6235, 0.3696, 0.0428], ["Si", 0.8844, 0.1269, 0.0433], ["Si", 0.6344, 0.8753, 0.0434], ["Si", 0.885, 0.6291, 0.0441], ["Si", 0.9904, 0.2747, 0.9973], ["Si", 0.2819, 0.9844, 0.0001], ["Si", 0.9905, 0.7772, 0.9965], ["Si", 0.2723, 0.4879, 0.997], ["Si", 0.4671, 0.2686, 0.9971], ["Si", 0.7806, 0.9828, 0.9978], ["Si", 0.4847, 0.7675, 0.0018], ["Si", 0.779, 0.4768, 0.004], ["O", 0.9608, 0.9472, 0.5751], ["O", 0.3242, 0.9583, 0.6995], ["O", 0.3095, 0.805, 0.9021], ["O", 0.485, 0.017, 0.5114], ["O", 0.7324, 0.0442, 0.8542], ["O", 0.6964, 0.5817, 0.7563], ["Hf", 0.737, 0.6831, 0.8198], ["O", 0.5353, 0.9073, 0.8949], ["O", 0.8307, 0.3384, 0.6983], ["Hf", 0.5152, 0.5529, 0.7219], ["Hf", 0.8654, 0.1467, 0.8283], ["O", 0.5133, 0.4515, 0.5831], ["Hf", 0.0946, 0.2849, 0.752], ["O", 0.7911, 0.721, 0.5169], ["O", 0.214, 0.4141, 0.7659], ["O", 0.9914, 0.2271, 0.5368], ["Hf", 0.4481, 0.0221, 0.5754], ["O", 0.2395, 0.0902, 0.8653], ["O", 0.4751, 0.5329, 0.5066], ["O", 0.6431, 0.5948, 0.8756], ["Hf", 0.7664, 0.4732, 0.8996], ["O", 0.0564, 0.2285, 0.9513], ["O", 0.2137, 0.561, 0.9545], ["Hf", 0.244, 0.0409, 0.7988], ["O", 0.0336, 0.9785, 0.4983], ["O", 0.626, 0.9734, 0.596], ["O", 0.3054, 0.3383, 0.6011], ["O", 0.3851, 0.94, 0.8243], ["O", 0.5795, 0.374, 0.7542], ["Hf", 0.6028, 0.8174, 0.6367], ["O", 0.0459, 0.7565, 0.945], ["O", 0.1223, 0.8993, 0.6544], ["O", 0.8855, 0.881, 0.976], ["O", 0.265, 0.0463, 0.5883], ["O", 0.4118, 0.5637, 0.7768], ["Hf", 0.7646, 0.4013, 0.7647], ["O", 0.8618, 0.5814, 0.6773], ["O", 0.4273, 0.3504, 0.8363], ["O", 0.6121, 0.9793, 0.683], ["O", 0.8705, 0.1093, 0.7638], ["O", 0.0862, 0.1547, 0.702], ["Hf", 0.4949, 0.7094, 0.8897], ["O", 0.8745, 0.8604, 0.4631], ["Hf", 0.1008, 0.2029, 0.8874], ["Hf", 0.7959, 0.7116, 0.7141], ["O", 0.4116, 0.863, 0.6221], ["O", 0.9542, 0.3727, 0.7786], ["O", 0.1193, 0.7456, 0.4958], ["Hf", 0.0857, 0.5583, 0.5907], ["O", 0.8625, 0.3817, 0.4712], ["Zr", 0.0984, 0.09, 0.5492], ["O", 0.0988, 0.1664, 0.8038], ["Hf", 0.2831, 0.7943, 0.6642], ["O", 0.6047, 0.4627, 0.6656], ["Hf", 0.6343, 0.1415, 0.909], ["Hf", 0.4567, 0.3367, 0.6393], ["O", 0.1795, 0.6251, 0.6452], ["Hf", 0.4643, 0.0839, 0.7107], ["O", 0.5805, 0.2113, 0.6784], ["Hf", 0.0744, 0.7449, 0.7903], ["O", 0.5032, 0.1853, 0.9534], ["O", 0.2292, 0.5523, 0.5523], ["Hf", 0.3622, 0.9795, 0.8966], ["O", 0.7153, 0.8584, 0.7743], ["Hf", 0.9353, 0.9106, 0.6417], ["O", 0.879, 0.3727, 0.9852], ["Zr", 0.5807, 0.946, 0.8245], ["O", 0.3477, 0.3388, 0.4876], ["Hf", 0.971, 0.263, 0.6569], ["Hf", 0.6774, 0.1262, 0.6312], ["Zr", 0.764, 0.9971, 0.7317], ["O", 0.6396, 0.6252, 0.4708], ["Hf", 0.5279, 0.2433, 0.8008], ["O", 0.1639, 0.3664, 0.8626], ["O", 0.352, 0.1809, 0.6689], ["O", 0.5803, 0.7139, 0.5832], ["O", 0.8165, 0.7912, 0.8663], ["O", 0.0911, 0.3871, 0.6895], ["O", 0.3696, 0.1551, 0.7659], ["O", 0.8954, 0.8725, 0.7114], ["O", 0.7644, 0.4976, 0.576], ["O", 0.7353, 0.042, 0.9511], ["O", 0.5099, 0.1209, 0.8573], ["Hf", 0.7723, 0.4536, 0.6444], ["O", 0.1492, 0.6635, 0.7385], ["O", 0.5902, 0.0697, 0.7668], ["O", 0.9752, 0.4086, 0.61], ["O", 0.3702, 0.3782, 0.9818], ["O", 0.9943, 0.7093, 0.584], ["O", 0.3902, 0.8818, 0.9896], ["O", 0.6137, 0.7109, 0.6932], ["O", 0.7272, 0.5408, 0.9592], ["O", 0.1368, 0.5938, 0.8324], ["O", 0.9766, 0.0478, 0.8773], ["O", 0.7209, 0.2657, 0.8095], ["Zr", 0.1824, 0.6695, 0.9002], ["O", 0.5644, 0.7594, 0.8268], ["Hf", 0.22, 0.5242, 0.7039], ["O", 0.3529, 0.593, 0.8752], ["Hf", 0.3124, 0.4792, 0.8221], ["O", 0.9405, 0.2851, 0.865], ["O", 0.2518, 0.0325, 0.9496], ["O", 0.8448, 0.0686, 0.6619], ["O", 0.7947, 0.2687, 0.6117], ["O", 0.2097, 0.1491, 0.5], ["Hf", 0.8688, 0.3507, 0.5474], ["Hf", 0.0048, 0.4541, 0.842], ["Hf", 0.355, 0.4278, 0.5465], ["O", 0.1392, 0.909, 0.7776], ["O", 0.726, 0.2572, 0.5152], ["O", 0.3379, 0.8664, 0.4753], ["O", 0.5172, 0.1812, 0.5957], ["O", 0.8105, 0.4994, 0.827], ["O", 0.7884, 0.8016, 0.6415], ["O", 0.7036, 0.3031, 0.904], ["Hf", 0.6271, 0.5851, 0.5453], ["O", 0.0734, 0.8004, 0.8614], ["O", 0.3734, 0.6677, 0.6958], ["O", 0.0646, 0.1447, 0.6174], ["O", 0.5227, 0.703, 0.9551], ["Hf", 0.9438, 0.8745, 0.8988], ["Hf", 0.2056, 0.0767, 0.656], ["Hf", 0.963, 0.8067, 0.5285], ["O", 0.9003, 0.6969, 0.7778], ["O", 0.9915, 0.4957, 0.5214], ["O", 0.3814, 0.4346, 0.6912], ["O", 0.9465, 0.5273, 0.8978]]}, "structure_after_r2scan": {"lattice_angstrom": [[10.88, 0.0, 0.0], [0.0, 10.88, 0.0], [0.0, 0.0, 29.717]], "sites_fractional": [["Si", 0.971, 0.9715, 0.448], ["Si", 0.2583, 0.2399, 0.4622], ["Si", 0.9839, 0.4756, 0.4642], ["Si", 0.2277, 0.7746, 0.4559], ["Si", 0.4506, 0.9635, 0.4608], ["Si", 0.7515, 0.2764, 0.4604], ["Si", 0.518, 0.5416, 0.4523], ["Si", 0.7573, 0.742, 0.4593], ["Si", 0.125, 0.3657, 0.418], ["Si", 0.3721, 0.118, 0.4129], ["Si", 0.1173, 0.8805, 0.4025], ["Si", 0.3562, 0.6328, 0.4137], ["Si", 0.6139, 0.3794, 0.4126], ["Si", 0.8604, 0.1303, 0.4149], ["Si", 0.6161, 0.8696, 0.4187], ["Si", 0.8814, 0.6192, 0.4139], ["Si", 0.997, 0.2484, 0.3685], ["Si", 0.2514, 0.0037, 0.3633], ["Si", 0.9957, 0.7427, 0.364], ["Si", 0.2448, 0.4944, 0.3684], ["Si", 0.4971, 0.2461, 0.367], ["Si", 0.7404, 0.9967, 0.369], ["Si", 0.4952, 0.7497, 0.3677], ["Si", 0.751, 0.4979, 0.367], ["Si", 0.125, 0.125, 0.3203], ["Si", 0.375, 0.375, 0.3203], ["Si", 0.125, 0.625, 0.3203], ["Si", 0.375, 0.875, 0.3203], ["Si", 0.625, 0.125, 0.3203], ["Si", 0.875, 0.375, 0.3203], ["Si", 0.625, 0.625, 0.3203], ["Si", 0.875, 0.875, 0.3203], ["Si", 0.0, 0.0, 0.2746], ["Si", 0.25, 0.25, 0.2746], ["Si", 0.0, 0.5, 0.2746], ["Si", 0.25, 0.75, 0.2746], ["Si", 0.5, 0.0, 0.2746], ["Si", 0.75, 0.25, 0.2746], ["Si", 0.5, 0.5, 0.2746], ["Si", 0.75, 0.75, 0.2746], ["Si", 0.125, 0.375, 0.2288], ["Si", 0.375, 0.125, 0.2288], ["Si", 0.125, 0.875, 0.2288], ["Si", 0.375, 0.625, 0.2288], ["Si", 0.625, 0.375, 0.2288], ["Si", 0.875, 0.125, 0.2288], ["Si", 0.625, 0.875, 0.2288], ["Si", 0.875, 0.625, 0.2288], ["Si", 0.0, 0.25, 0.1831], ["Si", 0.25, 0.0, 0.1831], ["Si", 0.0, 0.75, 0.1831], ["Si", 0.25, 0.5, 0.1831], ["Si", 0.5, 0.25, 0.1831], ["Si", 0.75, 0.0, 0.1831], ["Si", 0.5, 0.75, 0.1831], ["Si", 0.75, 0.5, 0.1831], ["Si", 0.125, 0.125, 0.1373], ["Si", 0.375, 0.375, 0.1373], ["Si", 0.125, 0.625, 0.1373], ["Si", 0.375, 0.875, 0.1373], ["Si", 0.625, 0.125, 0.1373], ["Si", 0.875, 0.375, 0.1373], ["Si", 0.625, 0.625, 0.1373], ["Si", 0.875, 0.875, 0.1373], ["Si", 0.0034, 0.0004, 0.0912], ["Si", 0.2465, 0.2527, 0.0918], ["Si", 0.0041, 0.503, 0.0907], ["Si", 0.25, 0.7474, 0.091], ["Si", 0.505, 0.001, 0.0906], ["Si", 0.7499, 0.2461, 0.0897], ["Si", 0.504, 0.4968, 0.0906], ["Si", 0.7534, 0.7488, 0.0905], ["Si", 0.1314, 0.3829, 0.0438], ["Si", 0.3743, 0.1303, 0.0478], ["Si", 0.1299, 0.8781, 0.0445], ["Si", 0.3798, 0.6248, 0.0459], ["Si", 0.6227, 0.3676, 0.0421], ["Si", 0.8868, 0.1281, 0.0437], ["Si", 0.6354, 0.8773, 0.0437], ["Si", 0.8834, 0.6294, 0.0432], ["Si", 0.9919, 0.277, 0.9981], ["Si", 0.2804, 0.9844, 0.0021], ["Si", 0.9897, 0.7793, 0.9967], ["Si", 0.2742, 0.4901, 0.9971], ["Si", 0.4644, 0.2671, 0.9965], ["Si", 0.7814, 0.9861, 0.9988], ["Si", 0.486, 0.7705, 0.0026], ["Si", 0.7776, 0.476, 0.0038], ["O", 0.9715, 0.933, 0.5753], ["O", 0.3295, 0.9659, 0.6951], ["O", 0.3122, 0.8136, 0.9028], ["O", 0.4823, 0.0192, 0.5106], ["O", 0.7333, 0.0497, 0.8546], ["O", 0.6991, 0.5939, 0.7553], ["Hf", 0.7378, 0.6929, 0.8195], ["O", 0.5367, 0.9199, 0.896], ["O", 0.831, 0.3492, 0.6975], ["Hf", 0.5166, 0.5681, 0.7211], ["Hf", 0.8642, 0.1544, 0.829], ["O", 0.5142, 0.4516, 0.5844], ["Hf", 0.0968, 0.2932, 0.7519], ["O", 0.7896, 0.7172, 0.5155], ["O", 0.2154, 0.4233, 0.7657], ["O", 0.9777, 0.2139, 0.5399], ["Hf", 0.4451, 0.0261, 0.5743], ["O", 0.2415, 0.0994, 0.8673], ["O", 0.4855, 0.5265, 0.5062], ["O", 0.6436, 0.6034, 0.8751], ["Hf", 0.7642, 0.4776, 0.8984], ["O", 0.0579, 0.2344, 0.9513], ["O", 0.2175, 0.5653, 0.9542], ["Hf", 0.2476, 0.0515, 0.801], ["O", 0.0366, 0.9742, 0.4979], ["O", 0.6253, 0.985, 0.5936], ["O", 0.2953, 0.3575, 0.6027], ["O", 0.3868, 0.9495, 0.8261], ["O", 0.5806, 0.3868, 0.7542], ["Hf", 0.612, 0.828, 0.6337], ["O", 0.0471, 0.7607, 0.9451], ["O", 0.1238, 0.9025, 0.6562], ["O", 0.8855, 0.8843, 0.9763], ["O", 0.2621, 0.0537, 0.59], ["O", 0.4157, 0.5755, 0.7769], ["Hf", 0.765, 0.4114, 0.7638], ["O", 0.8607, 0.5924, 0.6745], ["O", 0.4288, 0.3606, 0.8351], ["O", 0.61, 0.9921, 0.6809], ["O", 0.8723, 0.1102, 0.7653], ["O", 0.0855, 0.1638, 0.7019], ["Hf", 0.4962, 0.7191, 0.8902], ["O", 0.8743, 0.8601, 0.4636], ["Hf", 0.1011, 0.2127, 0.8873], ["Hf", 0.8007, 0.7204, 0.7132], ["O", 0.416, 0.8658, 0.6183], ["O", 0.9553, 0.3803, 0.7779], ["O", 0.1225, 0.7409, 0.4934], ["Hf", 0.0995, 0.5477, 0.5876], ["O", 0.8618, 0.382, 0.4708], ["Zr", 0.0943, 0.0841, 0.5498], ["O", 0.1029, 0.1771, 0.8044], ["Hf", 0.2862, 0.7981, 0.6598], ["O", 0.6059, 0.4758, 0.666], ["Hf", 0.6343, 0.1444, 0.9093], ["Hf", 0.4516, 0.3491, 0.6396], ["O", 0.1876, 0.6273, 0.6426], ["Hf", 0.4623, 0.0942, 0.7094], ["O", 0.5754, 0.2244, 0.678], ["Hf", 0.0776, 0.7542, 0.7904], ["O", 0.496, 0.1831, 0.9518], ["O", 0.2399, 0.5579, 0.5477], ["Hf", 0.3628, 0.9888, 0.8997], ["O", 0.7157, 0.8673, 0.7745], ["Hf", 0.9407, 0.9374, 0.6426], ["O", 0.8798, 0.3736, 0.9856], ["Zr", 0.5804, 0.9564, 0.8244], ["O", 0.3491, 0.3338, 0.4883], ["Hf", 0.9672, 0.2679, 0.6567], ["Hf", 0.6704, 0.1368, 0.6305], ["Zr", 0.7613, 0.006, 0.7318], ["O", 0.6398, 0.6277, 0.4685], ["Hf", 0.5297, 0.2532, 0.7998], ["O", 0.1644, 0.3765, 0.8626], ["O", 0.3447, 0.1944, 0.6708], ["O", 0.5891, 0.7131, 0.5837], ["O", 0.8208, 0.798, 0.8658], ["O", 0.0909, 0.395, 0.6895], ["O", 0.3695, 0.1629, 0.766], ["O", 0.8946, 0.8835, 0.7103], ["O", 0.7672, 0.4995, 0.5743], ["O", 0.735, 0.0491, 0.9528], ["O", 0.5153, 0.1322, 0.8553], ["Hf", 0.7705, 0.4619, 0.6429], ["O", 0.1491, 0.67, 0.7386], ["O", 0.5895, 0.0784, 0.7655], ["O", 0.9794, 0.4045, 0.6088], ["O", 0.37, 0.3788, 0.9812], ["O", 0.0026, 0.6902, 0.5778], ["O", 0.3897, 0.8834, 0.9904], ["O", 0.6204, 0.7268, 0.692], ["O", 0.7235, 0.5366, 0.9584], ["O", 0.1378, 0.6027, 0.8322], ["O", 0.9779, 0.0553, 0.877], ["O", 0.7225, 0.2734, 0.8078], ["Zr", 0.1858, 0.6769, 0.9007], ["O", 0.5664, 0.7709, 0.828], ["Hf", 0.2174, 0.532, 0.703], ["O", 0.3546, 0.6027, 0.8746], ["Hf", 0.3146, 0.49, 0.8213], ["O", 0.9415, 0.2938, 0.8642], ["O", 0.249, 0.0345, 0.9518], ["O", 0.8375, 0.0866, 0.6644], ["O", 0.7884, 0.277, 0.6117], ["O", 0.2014, 0.1533, 0.5013], ["Hf", 0.8672, 0.3496, 0.5458], ["Hf", 0.0052, 0.4627, 0.8413], ["Hf", 0.3608, 0.4285, 0.5455], ["O", 0.1457, 0.9179, 0.7789], ["O", 0.7222, 0.26, 0.514], ["O", 0.3398, 0.8648, 0.4745], ["O", 0.5059, 0.1867, 0.5969], ["O", 0.8097, 0.5075, 0.8255], ["O", 0.7951, 0.8241, 0.6376], ["O", 0.7052, 0.3049, 0.9026], ["Hf", 0.6365, 0.5915, 0.5425], ["O", 0.0765, 0.8088, 0.8619], ["O", 0.3761, 0.683, 0.696], ["O", 0.048, 0.1267, 0.6202], ["O", 0.5247, 0.7088, 0.9552], ["Hf", 0.9465, 0.8816, 0.8991], ["Hf", 0.2054, 0.0811, 0.6571], ["Hf", 0.9676, 0.7996, 0.5267], ["O", 0.9038, 0.7079, 0.7774], ["O", 0.0022, 0.4819, 0.5201], ["O", 0.3821, 0.4492, 0.6917], ["O", 0.9431, 0.5331, 0.8969]]}, "definitions": "The barrier for holes is the channel's valence edge less the insulator's, and that for electrons is the insulator's conduction edge less the channel's. By our own rule, the glass's valence edge passes over one filled level for every 20 anions, which in oxides usually puts it 0.2 to 0.7 eV under the highest, and with nitrogen can put it further. Its conduction edge passes over up to as many empty levels that are spread over fewer than ten atoms.", "run_times": ["r²SCAN and HSE06 on the channel's crystal in our DFT code (8 atoms): 26 s on 16 vCPUs (Intel Xeon).", "melt, quench and vibrations of the glass with PET-MAD, 6 runs (99 atoms): 1,699 to 2,197 s each on 4 vCPUs (AMD EPYC).", "r²SCAN relaxation of the glass in our DFT code, 6 runs (99 atoms): 256 to 1,039 s each on 16 vCPUs (AMD EPYC, Intel Xeon).", "levels of the glass in our DFT code, once with HSE06 and twice with dielectric-dependent PBE0, 6 runs (99 atoms): 452 to 1,726 s each on 16 vCPUs (AMD EPYC, Intel Xeon).", "melt and quench of the insulator on the channel with PET-MAD, 10 runs (215 atoms): 509 to 4,588 s each on 16 vCPUs (AMD EPYC, Intel Xeon).", "r²SCAN relaxation of the stack in our DFT code, 10 runs (215 atoms): 148 to 418 s each on 16 vCPUs (AMD EPYC, Intel Xeon)."]}